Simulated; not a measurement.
{"step": "HCHO* → HCO* + H*", "covered_by": "Br*, 7 in the cell, or 6.2 a nm²", "face": "Mo(110)", "about": "Part of a network of reactions for the thermal atomic layer deposition of Mo on itself. The slab was cut from the crystal at rev-vdW-DF2's lattice (a = 3.149 Å), and is 6.7 Å thick, with its lowest 50% of atoms held. In rev-vdW-DF2's tests of this slab with Cl, CO and an adatom, a finer k-mesh than the energies' moved an energy of adsorption by up to 0.03 eV (1.5%), a wider cell (where the site was the same) by 0.02 eV (0.8%), and more held layers by 0.02 eV (0.9%), where the percentages are of those energies' mean size. ", "method": "Plane-wave PAW DFT in our DFT code. rev-vdW-DF2 made the structures and vibrations, from starts that learned potentials proposed, and r²SCAN+rVV10, optB88-vdW and RPBE are single points on those structures. optB88-vdW is close kin to rev-vdW-DF2, so their agreement shows little. RPBE has no dispersion, so it binds large fragments too weakly, to the slab and to each other. A star marks what is adsorbed. Energies are electronic, with no zero-point energy unless they say so. PET-MAD ran with D3 dispersion. The slab is Mo64, with its lowest 32 atoms held, in a cell of 1.12 nm² by 22.5 Å, with a dipole correction. Its k-mesh is 2×2 shifted for structures and 3×3 for energies, which are extrapolated from a Gaussian smearing of 0.2 eV. Each energy had a search for lower electronic states. rev-vdW-DF2's also tested for a magnet, and the other methods have spin only where it found one. In a bond or a structure the slab's atoms are marked (s) and the layer's (l), and z is from the slab's highest atom under the layer alone. Atoms count as bonded within 1.22 times the sum of their covalent radii plus 0.1 Å, and hollows of different stacking aren't told apart. Wavenumbers are with the slab held still, so by the reduced mass the stretch of a bond to one of its atoms is too low, by up to about half where that atom is much the lighter. The layer is held still too, so the stretch of a heavy atom's bond to one of its light atoms can be several times too low. The layer's copies are spectators, and whatever the equation names is added to them. Every structure has that same count, which stay whole on the slab but are arranged anew, and its energy is taken against the layer alone, as its own search arranged it, which needn't be the lowest way. What is added can squeeze the spectators into the rest of a small cell, which can cost more than on a wide face at this coverage. Only a metal atom that is added, bare or in a complex, may bond to spectators, and not if one of its ligands is their like. Any other bond to one counts as another species, and so as another step. Whether such a layer would form, or last at a process's temperature, isn't tested here. Each reactant and product is at its lowest found, in a cell of its own with the whole layer.", "the_layer_alone_in_rev-vdW-DF2": {"copies_by_their_bonds": {"Br to 3 Mo": 6, "Br to 4 Mo": 1}}, "search": "The learned potential PET-MAD began 18 scans and 40 guesses with the bonds half made, tried tops in 64 further arrangements of the spectators, and refined the lowest. DFT tried 2 of its lowest paths, and a lower one may exist. Moves between sites, of the spectators too, are taken to be faster than the step.", "known_errors": ["Against 15 barriers of small molecules on Ru, Rh, Ir and NiAl, derived from measurements (three are those of functionals that match molecular beams, one of them RPBE), the mean absolute error was 0.41 eV (46% of the mean size) in rev-vdW-DF2, 0.50 (55%) in r²SCAN+rVV10, 0.35 (39%) in optB88-vdW and 0.16 (18%) in RPBE. On average rev-vdW-DF2 put the 7 from the gas 0.56 eV (77%) too low, the 5 splittings on the surface 0.29 eV (31%) too low and the 3 recombinations 0.28 eV (22%) too high. In rev-vdW-DF2, 29 differences between them of over 0.2 eV (0.87 on average) were 58% off, and 86% had the right sign. So rev-vdW-DF2 missed our pass mark (0.2 eV and 25%, with differences under 50% off and 85% right in sign). RPBE met it. Trends between faces are barely tested. No measured case had a halogen, a precursor or a large ligand, or was on Mo or a silicide.", "That check is of clean faces. Among spectators only two values were checked, water's binding among O on Ru and CO's barrier to burning among O on Rh (with 0.44 of a layer, against the measured 0.5), and the mean absolute error was 0.18 eV (20% of the mean size) in rev-vdW-DF2, 0.33 (37%) in r²SCAN+rVV10, 0.18 (21%) in optB88-vdW and 0.27 (30%) in RPBE. These are too few for a pass.", "A lower arrangement may exist. A fragment that is no step's reactant has seldom had such a start.", "Of 161 random states and tops on covered faces, a search twice as long from another seed found one lower by over 0.1 eV for 29 (18%), by 1.12 eV at most, and only a higher one for 25. It found one for 1 of the 2 that had none.", "In 14 random cases with no spin in the narrower cells, VASP's r²SCAN+rVV10 gave the saddles' heights over their two ends within 0.008 eV of this program's on average (1.0% of their mean size), and 0.04 eV at worst."], "outcome": "The top is a saddle that was converged on DFT's forces, with a negative curvature along its mode. DFT relaxations from its two sides gave the structures before and after it. Those could stop at 0.05 eV/Å, so either may be a shelf and no true minimum.", "top_above_the_reactants_eV": {"covered": {"rev-vdW-DF2": 0.33, "r²SCAN+rVV10": 0.31, "optB88-vdW": 0.36, "RPBE": 0.33, "range": "0.05 eV, 15% of their mean size (0.05 eV without RPBE)"}, "clean": {"rev-vdW-DF2": 0.41, "r²SCAN+rVV10": 0.43, "optB88-vdW": 0.43, "RPBE": 0.42}}, "top_above_the_free_molecule_eV": {"covered": {"rev-vdW-DF2": -1.42, "r²SCAN+rVV10": -1.66, "optB88-vdW": -1.34, "RPBE": -0.43, "range": "1.23 eV, 101% of their mean size (0.32 eV without RPBE)", "signs": "agree"}, "clean": {"rev-vdW-DF2": -1.98, "r²SCAN+rVV10": -2.25, "optB88-vdW": -1.9, "RPBE": -1.15}}, "top_above_the_products_eV": {"covered": {"rev-vdW-DF2": 0.99, "r²SCAN+rVV10": 1.14, "optB88-vdW": 0.97, "RPBE": 0.9, "range": "0.24 eV, 24% of their mean size (0.17 eV without RPBE)"}, "clean": {"rev-vdW-DF2": 0.87, "r²SCAN+rVV10": 0.93, "optB88-vdW": 0.88, "RPBE": 0.84}}, "reaction_energy_eV": {"covered": {"rev-vdW-DF2": -0.66, "r²SCAN+rVV10": -0.83, "optB88-vdW": -0.61, "RPBE": -0.58, "range": "0.25 eV, 37% of their mean size (0.22 eV without RPBE)", "signs": "agree"}, "clean": {"rev-vdW-DF2": -0.46, "r²SCAN+rVV10": -0.49, "optB88-vdW": -0.44, "RPBE": -0.42}}, "rise_of_the_top_from_the_clean_face_eV": {"rev-vdW-DF2": 0.56, "r²SCAN+rVV10": 0.58, "optB88-vdW": 0.56, "RPBE": 0.71, "range": "0.15 eV, 25% of their mean size (0.02 eV without RPBE)", "signs": "agree"}, "rates": {"about": "By transition-state theory, at kT/h over the highest in free energy of the top and the two sides, with no tunnelling, diffusion or count of equivalent paths. Where two fragments meet, a constant is per site, and is to be multiplied by both coverages. The adsorbate's atoms vibrate harmonically on a rigid slab, with imaginary modes and those under 50 cm⁻¹ raised to that, which understates the entropy of what is loosely bound. They leave out the layer's own vibrations and the entropy of its arrangements.", "°C": [200, 300, 400], "forward": {"rev-vdW-DF2_zero_point_change_to_the_top_eV": -0.12, "rev-vdW-DF2_prefactor_over_the_top_at_300_°C_per_s": "8.0e+12", "log10_rate_constant_per_s": {"rev-vdW-DF2": [10.7, 11.1, 11.4], "r²SCAN+rVV10": [10.9, 11.3, 11.6], "optB88-vdW": [10.3, 10.8, 11.1], "RPBE": [10.6, 11.1, 11.4], "range": [0.6, 0.5, 0.5], "range_without_RPBE": [0.6, 0.5, 0.5]}}, "backward": {"rev-vdW-DF2_zero_point_change_to_the_top_eV": 0.0, "rev-vdW-DF2_prefactor_over_the_top_at_300_°C_per_s": "7.5e+12", "log10_rate_constant_per_s": {"rev-vdW-DF2": [2.4, 4.2, 5.5], "r²SCAN+rVV10": [0.8, 2.9, 4.4], "optB88-vdW": [2.6, 4.4, 5.7], "RPBE": [3.2, 5.0, 6.2], "range": [2.4, 2.1, 1.8], "range_without_RPBE": [1.8, 1.5, 1.3]}}, "from_the_gas": {"about": "Of an ideal gas that is trapped at every collision, and then either leaves or takes this step, on 15 sites a nm². It assumes a free way to where the path begins, which may be a ready hole in the layer, so the real chance may be orders of magnitude lower.", "collisions_per_site_and_s_at_10_Pa": [15000.0, 13000.0, 12000.0], "log10_chance_per_collision_if_the_way_in_is_free": {"rev-vdW-DF2": [0.0, 0.0, 0.0], "r²SCAN+rVV10": [0.0, 0.0, 0.0], "optB88-vdW": [0.0, 0.0, 0.0], "RPBE": [-0.1, -0.4, -0.8], "range": [0.1, 0.4, 0.8], "range_without_RPBE": [0.0, 0.0, 0.0]}}}, "in_rev-vdW-DF2": {"apart": {"HCHO*": "C to 3 Mo; H to 1 Mo; O to 2 Mo", "HCO*": "C to 3 Mo; O to 3 Mo", "H*": "H to 3 Mo"}, "along_the_path": {"before": {"eV_against_the_top_on_the_structures_mesh": -0.31, "parting_C1–H2_Å": 1.14, "bonded": "C to 3 Mo; H to 1 Mo; O to 2 Mo"}, "top": {"eV_against_the_top_on_the_structures_mesh": 0.0, "parting_C1–H2_Å": 1.51, "bonded": "C to 2 Mo; H to 1 Mo; O to 2 Mo"}, "after": {"eV_against_the_top_on_the_structures_mesh": -0.66, "parting_C1–H2_Å": 2.49, "bonded": "C to 3 Mo; H to 3 Mo; O to 2 Mo"}}, "at_the_top": {"bonds_to_the_slab_Å": {"C1–Mo(s)": [2.1, 2.44], "H2–Mo(s)": [1.81], "O4–Mo(s)": [2.15, 2.21]}, "own_bonds_Å": {"C1–H3": 1.11, "C1–O4": 1.36}, "bader_charge_e": -1.01, "bader_charges_e": {"C1": 0.15, "H2": -0.13, "H3": 0.06, "O4": -1.09}, "work_function_eV": {"the_layer_alone": 4.38, "with_it": 4.38}, "wavenumbers_cm-1": "914i 215 248 342 397 545 807 876 1064 1222 1658 2920", "to_the_nearest_spectators_Å": ["H2–Br(l) 3.00", "C1–Br(l) 3.29", "O4–Br(l) 3.36"], "structure_Å": "C1 0.00 0.00 1.60; H2 -1.39 -0.56 1.42; H3 0.38 -0.34 2.58; O4 -0.27 1.34 1.58; Mo(s) -0.51 -1.26 0.00; Mo(s) 1.29 1.33 0.02; Mo(s) -1.45 1.49 -0.20; Br(l) -4.33 -0.43 2.03; Br(l) -0.57 -3.21 2.05; Br(l) -0.62 4.65 2.00"}}, "doubts": ["The barrier to getting through the layer from the gas has no estimate here, and may be what limits this step."], "run_times": ["a search for a fragment's layers with the learned potential PET-MAD (78 atoms): 1,186 s on 16 vCPUs (AMD EPYC).", "anneals by molecular dynamics, and relaxations with a learned potential, and not DFT (71 atoms): 87 s on one shared H100.", "relaxations with a learned potential, and not DFT (71 atoms): 1 s on one shared H100.", "rev-vdW-DF2 relaxation of a slab in our DFT code, 5 runs (71 atoms): 37 to 54 s each on 16 vCPUs (AMD EPYC).", "rev-vdW-DF2 single point on a slab in our DFT code, with a search for lower electronic states, 3 runs (71 to 75 atoms): 21 to 380 s each on 16 vCPUs (AMD EPYC).", "a search for a fragment's poses with the learned potential PET-MAD (68 atoms): 79 s on 16 vCPUs (AMD EPYC).", "a search for a step's saddles with the learned potential PET-MAD, 2 runs (68 to 75 atoms): 309 to 468 s each on 16 vCPUs (AMD EPYC, Intel Xeon).", "a search for a fragment's poses among spectators with the learned potential PET-MAD (75 atoms): 213 s on 16 vCPUs (Intel Xeon).", "rev-vdW-DF2 search for a saddle and its ends in our DFT code, with the learned potential PET-MAD choosing the steps (75 atoms): 919 s on 16 vCPUs (AMD EPYC).", "r²SCAN+rVV10 single point on a slab in our DFT code, with a search for lower electronic states, 2 runs (71 to 75 atoms): 138 to 324 s each on 16 vCPUs (AMD EPYC, Intel Xeon).", "optB88-vdW single point on a slab in our DFT code, with a search for lower electronic states, 2 runs (71 to 75 atoms): 43 to 79 s each on 16 vCPUs (AMD EPYC, Intel Xeon).", "RPBE single point on a slab in our DFT code, with a search for lower electronic states, 2 runs (71 to 75 atoms): 32 to 61 s each on 16 vCPUs (AMD EPYC, Intel Xeon).", "rev-vdW-DF2 force constants of an adsorbate by finite differences in our DFT code (75 atoms): 324 s on 16 vCPUs (AMD EPYC)."]}